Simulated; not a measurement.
{"reaction": "[Y(HO₂)(H₂O)₆]²⁺ + HO₂⁻ ⇌ [Y(HO₂)₂(H₂O)₅]⁺ + H₂O", "what": "Binding of HO₂⁻, to give Y(III) with 2 × peroxide, at a net charge of +1", "ligand": {"name": "peroxide", "as_a_neutral_molecule": "H₂O₂", "SMILES_without_its_movable_protons,_and_with_its_donors_numbered": "[O-:1][O-:2]"}, "about": "An equilibrium in water at 25 °C and infinite dilution, of the sort that decides what wet etches, cleans and polishes dissolve and keep in solution. A complex here has one central atom, and is given in its lowest form found, with whatever number of bound waters that has. Ions and ligands are crossed to fill series, so many of these species would really precipitate, polymerise or react further, or form too slowly to be seen, and none of that is considered.", "series": ["Binding of HO₂⁻, to give M(III) with 2 × peroxide, at a net charge of +1", "Binding of L, with a charge of −1, to give Y(III) with 2 × L, at a net charge of +1", "Binding of HO₂⁻, to give Y(III) with n × peroxide, at a net charge of +3 − n"], "method": {"solvent": "There are two models of the water, both inside a continuum. The fuller one gives each solute 12 explicit outer waters, beyond any that are bound to its centre. The other has no outer waters. The continuum has no hydrogen bonds, and hydrates small or highly charged ions too weakly, so without outer waters a reaction that neutralises charge is often too favourable by many powers of ten.", "structures": "The learned potential OrbMol-v2, with a cheap continuum and corrections from DFT, searched the number of bound waters, the donors, the protons' places, the shape and the conformation. The lowest forms were then relaxed in B3LYP-D4 by PySCF, in C-PCM water with SMD's radii, with def2-SVP on H to F, def2-TZVP on heavier atoms (less the main groups' f functions), and diffuse functions on N, chalcogens and halogens. They were ranked by their free energy in ωB97M-V, the main method, less 8 kJ/mol for each bound water, which is our estimate of its gain from outer waters. The lowest was given outer waters, as were any close second and any likely form with one or two more bound waters, which may last only among outer ones. The lowest of those was then taken, by that method and the potential's vibrations, or by DFT's own where those were in doubt. It's used in every method. The model with no outer waters uses the form from which that cluster was begun, which needn't be its own lowest. Except under its clusters, a species is described below as it is with no outer waters.", "outer_waters": "The learned potential searched about 250 arrangements of the outer waters on that form, and B3LYP-D4 relaxed the whole of the likeliest cluster in which the solute keeps its protons and ligands. Its vibrations are from one-sided differences of DFT's forces, less the potential's estimate of their anharmonic error. A solute X has the chemical potential of X(H₂O)₁₂, less that of (H₂O)₁₂ at a twelfth of the liquid's concentration. One minimum so stands for the liquid's many arrangements. Bound waters may come off as it relaxes, which leaves more than 12 outer ones, and those further ones are subtracted at water's own chemical potential. The solute's conformation isn't searched again among the waters, so it may keep an inner hydrogen bond that they would really open. A free ligand, or an ion with only water's ligands, usually has the mean of two or three independent searches. Any CCSD(T) value with outer waters is ωB97M-V's, plus what CCSD(T) changes in the reaction without them, in which each proton is for this counted as H₃O⁺ less H₂O. There is none if a species has another form among the waters.", "free_energies": "All methods share the terms for nuclear motion: a rigid rotor with B3LYP-D4's unscaled harmonic vibrations, from differences of its forces, with Grimme's free-rotor entropy for modes under about 100 cm⁻¹. Small imaginary wavenumbers, which waters' nearly free turns often give, count as real. The terms include the spin's multiplicity and the symmetry number, which for a complex and its clusters is that of its donors on the nearest ideal polyhedron, halved if it's chiral and its ligand isn't. A linear complex has the whole molecule's, if that is larger. Other forms, conformers and orbital degeneracy aren't counted. Solutes are at 1 mol/L, and water is the pure liquid.", "energies": "Final energies are single points by PySCF, in the def2-TZVPD basis with density fitting, in SMD's continuum of water at 25 °C, with SMD18's radii for Br and I and at least 2 Å for each metal. Elements past Kr have def2's scalar-relativistic core potentials, and there is no other relativity, no spin–orbit coupling and no counterpoise correction. The second continuum is C-PCM, with 1.2 times the van der Waals radii (1.32 Å for H, and at least 2.4 Å for metals) and no surface tensions. The values in a vacuum are on the same structures. There most ions with two or more negative charges don't bind their last electrons, which only the basis holds in. CCSD(T) is a composite estimate of its basis limit in a vacuum, with ωB97M-V's solvation energy added: Hartree–Fock in quadruple zeta, MP2's correlation extrapolated from triple and quadruple zeta (both by PySCF), and Psi4's DLPNO-CCSD(T) less its local MP2 in triple zeta, with its normal cut-offs, but for a tight one on pairs and looser ones on triples. The bases are jun-cc-pV(n+d)Z for H, B to F and Al to Cl, cc-pwCVnZ for the d block, and aug-cc-pwCVnZ less its highest diffuse shell for the heavier p block, with core potentials from Cu on. The d block's outer cores and the heavier p block's d shells are correlated, and other cores are frozen. On 14 small reactions of ours, the local approximation was 0.014 eV (0.6% of their mean size) from canonical CCSD(T) on average, and at most 0.04 eV (3%), and bound every complex a little too weakly.", "water": "With outer waters, a water molecule's chemical potential is the step from (H₂O)₁₂ to (H₂O)₁₃, by the means of about 16 searches of each. Without them, it's that of one molecule in the continuum, at 55.34 mol/L.", "properties": "Charges, spins and Wiberg's bond orders are of ωB97M-V's orbitals in SMD, in intrinsic atomic orbitals that are built on the free atoms' Hartree–Fock orbitals. The frontier levels are that calculation's too, where the lowest empty one is often a diffuse state, and the dipole is about the centre of mass.", "tests": "Of 464 species that were searched again with twice the starts, 13 came out over 14 kJ/mol lower with outer waters, which is 2.5 powers of ten in a constant, and 13 as much higher. The largest fall was 25 kJ/mol. Of 925 searches of outer waters on ions that had several, 1 ended over 25 kJ/mol above their middle one, or the lower of two. Such a stray is left out, but wouldn't be noticed in a complex with a ligand, which nearly always has only one. In 189 reactions with no outer waters, ωB97M-V/def2-QZVPPD was 2.9 kJ/mol from the main method on average (4.2% of their free energies' mean size). In 189 reactions with no outer waters, ωB97M-V by Psi4 was 0.9 kJ/mol from the main method on average (1.3% of their free energies' mean size).", "runs": "The runs below include those on rival forms, whose warnings needn't apply to the forms that are used."}, "results": [{"model": "with 12 outer waters", "equation": "[Y(HO₂)(H₂O)₆]²⁺ + HO₂⁻ ⇌ [Y(HO₂)₂(H₂O)₅]⁺ + H₂O", "known_error": "Against 553 binding constants that were measured, or follow from measured constants, ωB97M-V's values with 12 outer waters were 2.5 powers of ten off on average (50% of their mean size), with a mean error of +1.8. The other methods' average misses were: PBE0-D3(BJ) 3.3, r²SCAN-D4 2.9, CCSD(T) 2.5 (on 131). Between like-charged cases that differ only in the ion or the ligand, the 2741 changes were off by 67% of their measured mean size, and 92% of the 1754 of a power of ten or more had the right sign. Within one oxidation state, the 2708 changes were off by 67% of their measured mean size, and 92% of the 1736 of a power of ten or more had the right sign. The check of ωB97M-V, whose marks were 2 powers of ten, 50% and 85%, was missed. For the 172 with a ligand that we class, like this one, as binding by two donors, the mean error was +2.3, with a standard deviation of 1.8. For the 137 with this case's charges, the mean error was +1.3, with a standard deviation of 2.0. For the 5 with this ion, the mean error was +0.7, with a standard deviation of 1.1. Too few have this ligand to give an error for those.", "scatter": "Independent searches of one solute's outer waters scatter by about 6 kJ/mol, which here is a standard deviation of about 1.5 in the value.", "log₁₀ K of binding": {"ωB97M-V": 4.4, "PBE0-D3(BJ)": 4.1, "r²SCAN-D4": 4.0, "CCSD(T)": 5.6}, "agreement": "The 4 methods agree in sign, and span 1.6, or 36% of ωB97M-V's value. They share the structures and the model of the water, whose errors aren't in that spread."}, {"model": "with no outer waters", "equation": "[Y(HO₂)(H₂O)₆]²⁺ + HO₂⁻ ⇌ [Y(HO₂)₂(H₂O)₅]⁺ + H₂O", "known_error": "Against 553 binding constants that were measured, or follow from measured constants, ωB97M-V's values with no outer waters were 9.3 powers of ten off on average (185% of their mean size), with a mean error of +9.3. The other methods' average misses were: PBE0-D3(BJ) 10.0, r²SCAN-D4 10.1, LC-ωPBE-D3(BJ) 10.4, CCSD(T) 9.1 (on 188). Between like-charged cases that differ only in the ion or the ligand, the 2741 changes were off by 121% of their measured mean size, and 93% of the 1754 of a power of ten or more had the right sign. Within one oxidation state, the 2708 changes were off by 120% of their measured mean size, and 93% of the 1736 of a power of ten or more had the right sign. The check of ωB97M-V, whose marks were 2 powers of ten, 50% and 85%, was missed. For the 172 with a ligand that we class, like this one, as binding by two donors, the mean error was +9.8, with a standard deviation of 4.6. For the 137 with this case's charges, the mean error was +7.7, with a standard deviation of 4.2. For the 5 with this ion, the mean error was +8.9, with a standard deviation of 4.3. Too few have this ligand to give an error for those.", "log₁₀ K of binding": {"ωB97M-V": 9.6, "PBE0-D3(BJ)": 9.3, "r²SCAN-D4": 10.9, "LC-ωPBE-D3(BJ)": 8.6, "CCSD(T)": 10.8}, "agreement": "The 5 methods agree in sign, and span 2.3, or 24% of ωB97M-V's value. They share the structures and the model of the water, whose errors aren't in that spread.", "in_another_continuum": {"ωB97M-V in C-PCM": 17.9}}], "free_energy's_parts_kJ_per_mol": {"ωB97M-V energy in a vacuum": -966.0, "ωB97M-V SMD solvation": 888.8, "B3LYP-D4 nuclear motion, with spin and symmetry": 22.4, "total with no outer waters": -54.9, "ωB97M-V change to the model with outer waters": 29.6, "total with 12 outer waters": -25.3}, "species": [{"species": "[Y(HO₂)(H₂O)₆]²⁺", "spin": "singlet", "coordination_number": 8, "shape": "distorted dodecahedral", "bonds_to_the_centre": [{"donor": "O of HO₂", "B3LYP-D4_lengths_Å": [2.205], "ωB97M-V_bond_orders": [0.52]}, {"donor": "OH of HO₂", "B3LYP-D4_lengths_Å": [2.399], "ωB97M-V_bond_orders": [0.27]}, {"donor": "H₂O", "B3LYP-D4_lengths_Å": [2.405, 2.406, 2.41, 2.413, 2.416, 2.426], "ωB97M-V_bond_orders": [0.31, 0.3, 0.31, 0.3, 0.31, 0.3]}], "ωB97M-V_charges_e": {"Y": 1.48, "HO₂": -0.54, "H₂O, on average": 0.18}, "the_ligands'_movable_protons_are_on": {"O, bound to the centre": 1}, "most_positive_proton": {"on": "O", "ωB97M-V_charge_e": 0.436, "B3LYP-D4_bond_length_Å": 0.971}, "ωB97M-V_levels_eV": {"highest filled": -9.995, "lowest empty": 0.335}, "ωB97M-V_dipole_D": 12.91, "ωB97M-V_SMD_solvation_energy_kJ_per_mol": -970.8, "CCSD_T1_diagnostic": 0.0132, "B3LYP-D4_zero_point_energy_kJ_per_mol": 418.6, "symmetry_number": 1, "searched": {"relaxations by the learned potential": 396, "constitutions ranked by DFT": 55, "forms that DFT began to relax": 6}, "other_forms": [{"form": "[Y(HO₂)(H₂O)₇]²⁺", "spin": "singlet", "shape": "dodecahedral", "donors": {"O of HO₂": 1, "H₂O": 7}, "the_ligands'_movable_protons_are_on": {"O": 1}, "free_energy_above_it_with_no_outer_waters_kJ_per_mol": {"ωB97M-V": 13.9, "PBE0-D3(BJ)": 17.7, "r²SCAN-D4": 13.2, "LC-ωPBE-D3(BJ)": 19.2}}, {"form": "[Y(HO₂)(H₂O)₈]²⁺", "spin": "singlet", "shape": "capped square antiprismatic", "donors": {"O of HO₂": 1, "H₂O": 8}, "the_ligands'_movable_protons_are_on": {"O": 1}, "free_energy_above_it_with_no_outer_waters_kJ_per_mol": {"ωB97M-V": 36.6, "PBE0-D3(BJ)": 43.5, "r²SCAN-D4": 33.3, "LC-ωPBE-D3(BJ)": 47.9}}], "forms_compared_with_outer_waters": {"about": "Each is from its own search, and as DFT left it. Their free energies are by ωB97M-V and the learned potential's vibrations, and are unsure by about 10 kJ/mol. ", "forms": [{"form": "[Y(HO₂)(H₂O)₆]²⁺", "spin": "singlet", "shape": "dodecahedral", "donors": {"OH of HO₂": 1, "O of HO₂": 1, "H₂O": 6}, "the_ligands'_movable_protons_are_on": {"O, bound to the centre": 1}, "free_energy_kJ_per_mol": 0}, {"form": "[Y(HO₂)(H₂O)₇]²⁺", "spin": "singlet", "shape": "dodecahedral", "donors": {"O of HO₂": 1, "H₂O": 7}, "the_ligands'_movable_protons_are_on": {"O": 1}, "free_energy_kJ_per_mol": 16}, {"form": "[Y(HO₂)(H₂O)₈]²⁺", "spin": "singlet", "shape": "capped square antiprismatic", "donors": {"O of HO₂": 1, "H₂O": 8}, "the_ligands'_movable_protons_are_on": {"O": 1}, "free_energy_kJ_per_mol": 24}]}, "its_clusters_with_outer_waters": [{"hydrogen_bonds_given_to_the_outer_waters": 13, "hydrogen_bonds_taken_from_them": 6, "ωB97M-V_charge_on_them_e": 0.51, "B3LYP-D4_bonds_to_the_centre_Å": {"O of HO₂": [2.258], "OH of HO₂": [2.42], "H₂O": [2.373, 2.382, 2.382, 2.451, 2.453, 2.473]}, "ωB97M-V_chemical_potential_less_that_with_no_outer_waters_kJ_per_mol": -18.7}]}, {"species": "HO₂⁻", "spin": "singlet", "the_ligands'_movable_protons_are_on": {"O": 1}, "most_positive_proton": {"on": "O", "ωB97M-V_charge_e": 0.394, "B3LYP-D4_bond_length_Å": 0.971}, "ωB97M-V_most_negative_donor's_charge_e": -0.85, "ωB97M-V_levels_eV": {"highest filled": -8.121, "lowest empty": 1.699}, "ωB97M-V_dipole_D": 3.72, "ωB97M-V_SMD_solvation_energy_kJ_per_mol": -365.7, "CCSD_T1_diagnostic": 0.021, "B3LYP-D4_zero_point_energy_kJ_per_mol": 34.9, "symmetry_number": 1, "searched": {"relaxations by the learned potential": 88, "constitutions ranked by DFT": 1, "forms that DFT began to relax": 3}, "its_clusters_with_outer_waters": [{"hydrogen_bonds_given_to_the_outer_waters": 1, "hydrogen_bonds_taken_from_them": 5, "ωB97M-V_charge_on_them_e": -0.4, "ωB97M-V_chemical_potential_less_that_with_no_outer_waters_kJ_per_mol": -34.4}, {"hydrogen_bonds_given_to_the_outer_waters": 1, "hydrogen_bonds_taken_from_them": 5, "ωB97M-V_charge_on_them_e": -0.4, "ωB97M-V_chemical_potential_less_that_with_no_outer_waters_kJ_per_mol": -32.3}, {"hydrogen_bonds_given_to_the_outer_waters": 1, "hydrogen_bonds_taken_from_them": 4, "ωB97M-V_charge_on_them_e": -0.36, "ωB97M-V_chemical_potential_less_that_with_no_outer_waters_kJ_per_mol": -36.6}]}, {"species": "[Y(HO₂)₂(H₂O)₅]⁺", "spin": "singlet", "coordination_number": 9, "shape": "distorted tricapped trigonal prismatic", "bonds_to_the_centre": [{"donor": "O of HO₂", "B3LYP-D4_lengths_Å": [2.247, 2.304], "ωB97M-V_bond_orders": [0.47, 0.39]}, {"donor": "OH of HO₂", "B3LYP-D4_lengths_Å": [2.404, 2.428], "ωB97M-V_bond_orders": [0.27, 0.25]}, {"donor": "H₂O", "B3LYP-D4_lengths_Å": [2.418, 2.429, 2.442, 2.442, 2.588], "ωB97M-V_bond_orders": [0.3, 0.3, 0.29, 0.29, 0.21]}], "ωB97M-V_charges_e": {"Y": 1.39, "HO₂, on average": -0.58, "H₂O, on average": 0.15}, "the_ligands'_movable_protons_are_on": {"O, bound to the centre": 2}, "most_positive_proton": {"on": "O", "ωB97M-V_charge_e": 0.432, "B3LYP-D4_bond_length_Å": 0.971}, "ωB97M-V_levels_eV": {"highest filled": -9.562, "lowest empty": 0.469}, "ωB97M-V_dipole_D": 10.8, "ωB97M-V_SMD_solvation_energy_kJ_per_mol": -416.9, "CCSD_T1_diagnostic": 0.0141, "B3LYP-D4_zero_point_energy_kJ_per_mol": 400.4, "symmetry_number": 0.5, "searched": {"relaxations by the learned potential": 528, "constitutions ranked by DFT": 96, "forms that DFT began to relax": 14}, "other_forms": [{"form": "[Y(HO₂)₂(H₂O)₄]⁺", "spin": "singlet", "shape": "dodecahedral", "donors": {"O of HO₂": 2, "OH of HO₂": 2, "H₂O": 4}, "the_ligands'_movable_protons_are_on": {"O, bound to the centre": 2}, "free_energy_above_it_with_no_outer_waters_kJ_per_mol": {"ωB97M-V": -11.3, "PBE0-D3(BJ)": -17.8, "r²SCAN-D4": -10.3, "LC-ωPBE-D3(BJ)": -18.3}}, {"form": "[Y(HO₂)₂(H₂O)₆]⁺", "spin": "singlet", "shape": "capped square antiprismatic", "donors": {"O of HO₂": 2, "OH of HO₂": 1, "H₂O": 6}, "the_ligands'_movable_protons_are_on": {"O, bound to the centre": 1, "O": 1}, "free_energy_above_it_with_no_outer_waters_kJ_per_mol": {"ωB97M-V": 14.7, "PBE0-D3(BJ)": 16.2, "r²SCAN-D4": 12.6, "LC-ωPBE-D3(BJ)": 18.8}}], "B3LYP-D4_harmonic_wavenumbers_cm⁻¹": "24i 42 60 69 80 83 94 108 111 117 124 126 134 135 149 152 171 199 230 237 246 253 274 278 283 292 304 307 320 355 391 394 454 458 471 479 501 515 589 882 884 1245 1285 1563 1566 1567 1569 1573 3589 3692 3714 3757 3758 3758 3762 3814 3834 3835 3837 3842", "B3LYP-D4_atoms_Å": "Y 0.000 0.000 0.000; O 0.768 0.950 -2.098; O 1.760 0.970 -1.006; O -1.987 -0.776 -1.108; O -1.378 -1.827 -0.270; O 0.944 -1.799 -1.602; O 1.063 1.311 1.765; O -1.586 0.179 1.848; O -1.144 2.123 -0.292; O 1.107 -1.592 1.444; H 1.043 0.187 -2.640; H -1.842 -1.084 -2.021; H 1.736 -2.267 -1.293; H 0.184 -2.363 -1.348; H 1.938 1.668 1.545; H 1.150 0.933 2.654; H -1.381 0.693 2.644; H -1.965 -0.657 2.160; H -0.634 2.831 -0.716; H -1.537 2.523 0.500; H 1.191 -2.501 1.115; H 1.980 -1.359 1.796", "forms_compared_with_outer_waters": {"about": "Each is from its own search, and as DFT left it. Their free energies are by ωB97M-V and the learned potential's vibrations, and are unsure by about 10 kJ/mol. ", "forms": [{"form": "[Y(HO₂)₂(H₂O)₅]⁺", "spin": "singlet", "shape": "capped square antiprismatic", "donors": {"OH of HO₂": 2, "O of HO₂": 2, "H₂O": 5}, "the_ligands'_movable_protons_are_on": {"O, bound to the centre": 2}, "free_energy_kJ_per_mol": 0}, {"form": "[Y(HO₂)₂(H₂O)₄]⁺", "spin": "singlet", "shape": "dodecahedral", "donors": {"O of HO₂": 2, "OH of HO₂": 2, "H₂O": 4}, "the_ligands'_movable_protons_are_on": {"O, bound to the centre": 2}, "free_energy_kJ_per_mol": 11}, {"form": "[Y(HO₂)₂(H₂O)₆]⁺", "spin": "singlet", "shape": "capped square antiprismatic", "donors": {"O of HO₂": 2, "OH of HO₂": 1, "H₂O": 6}, "the_ligands'_movable_protons_are_on": {"O, bound to the centre": 1, "O": 1}, "free_energy_kJ_per_mol": 17}]}, "its_clusters_with_outer_waters": [{"hydrogen_bonds_given_to_the_outer_waters": 11, "hydrogen_bonds_taken_from_them": 6, "ωB97M-V_charge_on_them_e": 0.29, "B3LYP-D4_bonds_to_the_centre_Å": {"O of HO₂": [2.307, 2.314], "OH of HO₂": [2.411, 2.49], "H₂O": [2.419, 2.449, 2.459, 2.471, 2.486]}, "ωB97M-V_chemical_potential_less_that_with_no_outer_waters_kJ_per_mol": -32.6}], "the_first_cluster's_B3LYP-D4_atoms_Å": "Y 0.000 0.000 0.000; O 0.582 0.855 -2.265; O 1.626 1.046 -1.258; O -1.968 -0.670 -1.220; O -1.603 -1.656 -0.199; O 1.246 -1.862 -1.076; O 1.263 1.370 1.542; O -1.570 0.590 1.815; O -1.058 2.187 -0.381; O 0.717 -1.490 1.806; H 0.938 0.161 -2.876; H -1.801 -1.145 -2.095; H 2.204 -2.014 -0.877; H 0.786 -2.726 -0.946; H 2.245 1.349 1.430; H 1.096 1.157 2.481; H -1.134 0.544 2.692; H -2.333 -0.036 1.863; H -0.367 2.874 -0.553; H -1.486 2.435 0.453; H 0.406 -2.424 1.835; H 1.713 -1.534 1.866; O 3.965 1.134 1.240; H 4.193 0.993 0.289; H 4.590 1.792 1.579; O 0.235 0.222 3.882; H 0.310 0.016 4.825; H 0.431 -0.606 3.386; O 1.183 -1.334 -3.713; H 1.953 -1.564 -4.254; H 1.341 -1.708 -2.810; O -3.528 -1.320 1.555; H -3.484 -2.014 2.230; H -2.845 -1.578 0.865; O 4.157 0.448 -1.406; H 4.650 0.899 -2.107; H 3.187 0.674 -1.537; O -1.564 -1.873 -3.538; H -0.620 -1.728 -3.761; H -1.652 -2.851 -3.440; O 3.404 -1.515 1.968; H 3.656 -0.570 1.878; H 3.674 -1.896 1.104; O -0.489 -3.952 -0.777; H -1.029 -3.119 -0.641; H -0.354 -4.285 0.134; O -1.662 -4.622 -3.135; H -2.555 -4.974 -3.000; H -1.269 -4.559 -2.231; O 3.923 -2.139 -0.682; H 4.403 -2.805 -1.196; H 4.173 -1.255 -1.053; O 1.178 3.651 -1.004; H 1.494 2.705 -1.082; H 1.613 3.998 -0.211; O -0.075 -4.164 1.987; H 0.613 -4.717 2.390; H -0.865 -4.313 2.529"}], "run_times": ["a search by a learned potential (OrbMol-v2, with a cheap continuum), with single points by B3LYP-D4 in C-PCM water in PySCF, 4 runs (3 to 31 atoms): 18 to 608 s each on 8 vCPUs (AMD EPYC).", "relaxation of the likeliest forms by B3LYP-D4 in C-PCM water, in PySCF, 5 runs (19 to 28 atoms): 99 to 1,319 s each on 8 vCPUs (AMD EPYC).", "a search by a learned potential (OrbMol-v2, with a cheap continuum), with single points and forces by B3LYP-D4 in C-PCM water in PySCF, 4 runs (28 atoms): 543 to 961 s each on 8 vCPUs (AMD EPYC).", "relaxation of the likeliest forms by B3LYP-D4 in C-PCM water, in PySCF, 2 runs (3 atoms): 17 to 31 s each on 4 vCPUs (AMD EPYC).", "vibrations by B3LYP-D4 in C-PCM water, in PySCF, 2 runs (3 atoms): 5 to 7 s each on 4 vCPUs (AMD EPYC).", "def2-TZVPD single points in PySCF, in four functionals in SMD water, and in ωB97M-V also in C-PCM and a vacuum, 12 runs (3 to 28 atoms): 11 to 1,617 s each on 4 vCPUs (AMD EPYC).", "vibrations by B3LYP-D4 in C-PCM water, in PySCF, 6 runs (19 to 28 atoms): 419 to 875 s each on 16 vCPUs (AMD EPYC).", "a search for forms with more bound waters by a learned potential (OrbMol-v2, with a cheap continuum), with single points by B3LYP-D4 in C-PCM water in PySCF (28 atoms): 98 s on 8 vCPUs (AMD EPYC).", "a search of outer waters by a learned potential (OrbMol-v2, with a cheap continuum), 10 runs (39 to 64 atoms): 526 to 1,496 s each on 32 vCPUs (AMD EPYC, Intel Xeon).", "relaxation with outer waters by B3LYP-D4 in C-PCM water, in PySCF, 8 runs (39 to 61 atoms): 289 to 1,671 s each on 16 vCPUs (AMD EPYC, Intel Xeon).", "def2-TZVPD single points in PySCF, in three functionals in SMD water, 7 runs (55 to 64 atoms): 660 to 1,182 s each on 32 vCPUs (AMD EPYC, Intel Xeon).", "relaxation with outer waters by B3LYP-D4 in C-PCM water, in PySCF, 2 runs (64 atoms): 657 to 1,384 s each on 32 vCPUs (AMD EPYC).", "vibrations with outer waters by B3LYP-D4 in C-PCM water, in PySCF, 9 runs (39 to 58 atoms): 663 to 2,430 s each on 32 vCPUs (AMD EPYC, Intel Xeon).", "def2-TZVPD single points in PySCF, in three functionals in SMD water, 3 runs (39 atoms): 1,070 to 1,214 s each on 8 vCPUs (AMD EPYC).", "def2-TZVPD single points in PySCF, in four functionals in SMD water, and in ωB97M-V also in C-PCM and a vacuum, 2 runs (28 atoms): 723 to 766 s each on 8 vCPUs (AMD EPYC, Intel Xeon)."]}